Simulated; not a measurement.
{"formula": "LiNiBr4", "space_group": "P2_1/c", "property": "altermagnetism and spin splitting", "method": {"name": "r²SCAN+U+rVV10 (U = 2.4 eV on Ni)", "program": "dft", "known_error": "Its classing of a given order agreed with a second analysis for all 137 antiferromagnets in our tests, so it is as sure as the calculated order and structure."}, "notes": ["These values belong to the calculated collinear order, which may well not be the real one, and another order would have others.", "The remaining notes are on the crystal's structure and ground state.", "r²SCAN+U+rVV10 can choose the wrong magnetic order, or give one to a crystal that really has none."], "caution": "The crystal's structure or ground state is in some doubt; see the notes after the results.", "values": {"is_altermagnet": false, "largest_spin_moment_within_a_sphere_μB": 1.32, "best_other_order_less_best_altermagnet_meV_per_magnetic_atom": -14}, "structure": {"cell": {"a": 6.439, "b": 3.716, "c": 12.129, "beta": 104.14}, "sites": [["Li", "2a", 0, 0, 0], ["Ni", "2d", 0.5, 0, 0.5], ["Br", "4e", 0.1416, 0.0048, 0.3783], ["Br", "4e", 0.3947, 0.0405, 0.1199]], "relaxed_in": "r²SCAN+U+rVV10 (U = 2.4 eV on Ni)", "starting_structure": "a calculated one from the Alexandria database"}, "ground_state": {"method": "r²SCAN+U+rVV10", "program": "dft", "energy_above_hull_meV_per_atom": 121, "magnetic_order": "antiferromagnetic", "kind_of_order_is_decided_in_this_method": false}, "notes_on_the_results": {"notes": ["In the calculated order, spins are opposed in all of the Ni–Ni pairs at 3.72 Å. The real crystal's pattern can be another.", "It isn't an altermagnet, since a translation takes one spin's atoms to the other's, which makes the two spins' bands the same at every k-point. Of the orders that were searched, the best altermagnet lies 14 meV per Ni higher. That compares the best order of each sort on the structure and k-points of the search's rougher runs, and so leaves out what each gains by relaxing.", "The remaining notes are on the crystal's structure and ground state.", "The magnetic order is undecided, since the lowest states are too close to rank with confidence.", "In its magnetic order, a distortion shifts atoms by up to 0.03 Å, which is averaged out in the structure that is given.", "The crystal comes out as a metal with its U, which suits insulators: a U favours moments, and an order of charges or orbitals that would open a gap can be missed."]}}